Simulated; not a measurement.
{"formula": "Mn2HfTaO8", "space_group": "Cmmm", "property": "altermagnetism and spin splitting", "method": {"name": "r²SCAN+U (U = 1.7 eV on Mn)", "program": "dft", "known_error": "Its classing of a given order agreed with a second analysis for all 137 antiferromagnets in our tests, so it is as sure as the calculated order and structure."}, "notes": ["The values leave out spin–orbit coupling.", "The remaining notes are on the crystal's structure and ground state.", "r²SCAN+U can choose the wrong magnetic order, or give one to a crystal that really has none."], "caution": "The crystal's structure or ground state is in some doubt; see the notes after the results.", "values": {"is_altermagnet": false, "largest_spin_moment_within_a_sphere_μB": 3.07}, "structure": {"cell": {"a": 6.535, "b": 6.656, "c": 6.093}, "sites": [["Mn", "4k", 0, 0, 0.2502], ["Hf", "2b", 0.5, 0, 0], ["Ta", "2c", 0.5, 0, 0.5], ["O", "4g", 0.1827, 0, 0], ["O", "4h", 0.1909, 0, 0.5], ["O", "8n", 0, 0.3025, 0.26]], "relaxed_in": "r²SCAN+U (U = 1.7 eV on Mn)", "starting_structure": "a calculated one from the Alexandria database"}, "ground_state": {"method": "r²SCAN+U", "program": "dft", "energy_above_hull_meV_per_atom": 71, "magnetic_order": "antiferromagnetic"}, "notes_on_the_results": {"notes": ["In the calculated order, spins are opposed in all of the Mn–Mn pairs at 3.05 Å. The real crystal's pattern can be another.", "It isn't an altermagnet, since a translation takes one spin's atoms to the other's, which makes the two spins' bands the same at every k-point. None of the orders that were searched is one.", "The remaining notes are on the crystal's structure and ground state.", "The ground state's Fermi level lies about 0.7 eV above a gap of about 0.5 eV, with 2 electrons between them for every 24 atoms.", "The crystal comes out as a metal with its U, which suits insulators: a U favours moments, and an order of charges or orbitals that would open a gap can be missed."]}}